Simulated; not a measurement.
{"formula": "Cs3TlCa2Cl9", "space_group": "P-3m1", "property": "refractive index and optical absorption", "method": {"name": "r²SCAN+rVV10 by independent particles, moved to HSE06's gap, without excitons, local fields, phonons or spin–orbit coupling", "program": "dft", "known_error": "We have no test on magnets, and in our tests on 54 other crystals with direct gaps over 1.2 eV, it missed the refractive index measured below the gap by 3% on average."}, "notes": ["The onsets share the error of HSE06's gap. We have no test on such magnets, and in our tests on 44 magnetic insulators of 3d metals HSE06 missed the measured gap by 0.7 eV on average.", "The remaining notes are on the crystal's structure and ground state.", "r²SCAN+rVV10 can choose the wrong magnetic order, or give one to a crystal that really has none."], "caution": "Some of these results are doubtful; see the notes after them.", "values": {"refractive_index_at_long_wavelengths": 1.8, "electronic_permittivity": 3.26, "refractive_index_at_589_nm": 1.79, "refractive_index_at_589_nm_by_polarisation": {"across c": 1.79, "along c": 1.81}, "birefringence_at_long_wavelengths": 0.084, "birefringence_at_589_nm": 0.035, "abbe_number": null, "onset_of_direct_absorption_at_1_per_μm_eV": 1.05, "onset_above_band_gap_eV": 0.15, "onset_of_direct_absorption_at_10_per_μm_eV": 1.06, "direct_absorption_at_589_nm_per_μm": 0, "efficiency_of_an_ideal_solar_cell_0.5_μm_thick_by_direct_absorption_percent": 2.6}, "structure": {"cell": {"a": 7.659, "c": 9.387}, "sites": [["Cs", "1a", 0, 0, 0], ["Cs", "2d", "1/3", "2/3", 0.3374], ["Tl", "1b", 0, 0, 0.5], ["Ca", "2d", "1/3", "2/3", 0.8394], ["Cl", "3e", 0.5, 0, 0], ["Cl", "6i", 0.1697, 0.8303, 0.671]], "relaxed_in": "r²SCAN+rVV10", "starting_structure": "a calculated one from the Alexandria database"}, "ground_state": {"method": "r²SCAN+rVV10", "program": "dft", "energy_above_hull_meV_per_atom": 53, "magnetic_order": "antiferromagnetic"}, "notes_on_the_results": {"notes": ["Every transition is moved up by 0.56 eV, which makes the least direct gap 1.05 eV, as in HSE06. The band gap in HSE06 is 0.91 eV, and without phonons nothing is absorbed between the two.", "The transition across r²SCAN+rVV10's least direct gap is weak: its Kane energy 2|p|²/m is 0.02 eV, as a mean over polarisations (0.02 across c and 0.00 along c). No transition at that point up to 3.0 eV higher has a mean Kane energy of 1 eV. But absorption is strong just above that gap, so the transition across the least direct gap doesn't describe the edge.", "Up to 8 eV, the mean ε₂, smoothed by 0.1 eV, has 5 peaks, of which the lowest in energy and the most prominent are 1.1 at 3.2 eV, 2.1 at 4.6 eV, 0.75 at 5.8 eV and 4.8 at 7.7 eV.", "The mean index rises by 0.0732 from 656 to 486 nm, for an Abbe number of 10.8, which doesn't count, since the crystal absorbs at or near those wavelengths.", "Sunlight (AM1.5G) offers 52.1 mA/cm² above the band gap of 0.91 eV, of which a film 500 nm thick on a mirror, with no reflection at its front, absorbs 5.1 by direct transitions. With only the radiative loss of a perfect absorber with that gap, a film's efficiency would be 2.6%. That is as uncertain as the absorption near the edge.", "The shift exceeds the gap that it corrects, so the strength of the absorption near the edge is uncertain. Where that absorption is strong, the index is uncertain too, even at long wavelengths. In a magnet one shift for all transitions is crude, and those within an ion's own shell, which colour many such crystals, are missing. If p, d or f levels of Tl form a band edge, spin–orbit coupling mixes them, which can brighten a weak or forbidden transition, though not one that parity forbids.", "The order of its spins splits polarisations that the given structure makes alike, so the spread of the onsets is unsure, and the birefringence may owe something to that order.", "The remaining notes are on the crystal's structure and ground state.", "In r²SCAN+rVV10, a gap as narrow as this crystal's is often half the real one, or less.", "By the formula's charges, its Tl has a partly filled s shell, so in the real crystal those ions may split into two valences, and have no moments. In our tests the lowest forms of BaBiO₃, SrBiO₃ and BiO₂ had two Bi sites and no moments."]}, "run_times": {"this_property": ["HSE06 single point with band energies (30 atoms, 8 k-points, bands at 6 k-points, spin-polarised): 3.1 min on 32 vCPUs (Intel Xeon).", "r²SCAN+rVV10 single point with independent-particle optics (30 atoms, 72 k-points, 308 bands, k·p interpolation between the k-points, spin-polarised): 6.2 min on 16 vCPUs (Intel Xeon).", "r²SCAN+rVV10 single point with independent-particle optics (30 atoms, 72 k-points, 1 k-point for the optics, 59 empty bands, spin-polarised): 1.8 min on 16 vCPUs (Intel Xeon).", "Together these used 3.8 vCPU-hours."]}}